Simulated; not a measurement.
{"formula": "Ba2AuIn3Ga4", "space_group": "P-4m2", "property": "orbital make-up of the electronic states", "method": {"name": "r²SCAN, with Löwdin's projections of the states", "program": "our DFT code", "known_error": "In our tests on 61 crystals, our DFT code and VASP agreed within 0.05 eV on a centre and 1 point on a share nine times in ten, but another choice of orbitals often changes a share by 10 to 60% of itself, and typically moves a centre by 0.1 eV, or by 0.3 for an early metal's d and 0.7 for a metal's p."}, "notes": ["Our DFT code projects the states on free atoms' orbitals, made orthogonal by Löwdin's method, and our own script averages over energy, so counts and shares are approximate.", "A shell's centre is the mean energy of the middle 80% of its filled states, over all its element's atoms, and its marks are the means around their 10% and 90% points. Its count includes its share of the bonds, so a formally empty shell has one too.", "Energies are from the Fermi level, and states are counted down to −12 eV, or −17 for Ba 5p, In 5s, In 5p, Ga 4s and Ga 4p. A shell may have gaps between its marks, so its centre is a mean and needn't be a level. Weight in a distant band can pull a mark far out, and the centre too.", "Densities of states are of both spins, and are converged to about 5%, except beside narrow peaks and in dips. Those at the Fermi level are averaged over about 0.1 eV, so beside a steep edge they take in its tail.", "The rest of the states lies in shells that aren't named, such as most elements' outer s, or in no orbital, as between the atoms. Most metals' empty p shells aren't projected on, so their neighbours' counts and shares take in part of that weight.", "The empty d shell of Ba is projected on for the shares, and not for the counts.", "The d shell of Ba is wide enough to take in part of the neighbours' states, so its weight at the Fermi level can be too high.", "These states are calculated without spin–orbit coupling, which would split Au 5d, Ba 5p and In 5p."], "values": {"filled_shells": {"Ba 5p": {"electrons_per_atom": 5.9, "centre_eV": -13.78, "lower_mark_eV": -13.9, "upper_mark_eV": -13.1}, "Au 5d": {"electrons_per_atom": 9.7, "centre_eV": -4.49, "lower_mark_eV": -5.3, "upper_mark_eV": -3.3}, "In 5s": {"electrons_per_atom": 1.1, "centre_eV": -5.88, "lower_mark_eV": -8.9, "upper_mark_eV": -2.2}, "In 5p": {"electrons_per_atom": 2.3, "centre_eV": -3.16, "lower_mark_eV": -8.4, "upper_mark_eV": -0.6}, "Ga 4s": {"electrons_per_atom": 1.2, "centre_eV": -6.19, "lower_mark_eV": -8.9, "upper_mark_eV": -1.9}, "Ga 4p": {"electrons_per_atom": 2.3, "centre_eV": -2.8, "lower_mark_eV": -7.7, "upper_mark_eV": -0.5}}, "states_at_the_fermi_level_per_eV_per_atom": 0.33, "mean_states_per_eV_per_atom_in_ranges_from_the_fermi_level": {"−1.5 to 0 eV": 0.44, "−0.3 to 0 eV": 0.35, "0 to 0.3 eV": 0.37, "0 to 1.5 eV": 0.31}, "shares_at_the_fermi_level_percent": {"Ga 4p": 41, "Ba 5d": 21, "In 5p": 20, "Ga 4s": 7, "Au 5d": 3, "In 5s": 2, "the rest": 6}, "states_at_the_fermi_level_per_eV_per_atom_of_its_element": {"Ba 5d": 0.35, "Au 5d": 0.1, "In 5s": 0.021, "In 5p": 0.22, "Ga 4s": 0.059, "Ga 4p": 0.35}}, "structure": {"cell": {"a": 4.732, "c": 11.31}, "sites": [["Ba", "2g", 0, 0.5, 0.2472], ["Au", "1a", 0, 0, 0], ["In", "1b", 0.5, 0.5, 0], ["In", "2g", 0, 0.5, 0.6319], ["Ga", "1c", 0.5, 0.5, 0.5], ["Ga", "1d", 0, 0, 0.5], ["Ga", "2g", 0, 0.5, 0.8763]], "relaxed_in": "r²SCAN", "starting_structure": "a calculated one from the Alexandria database"}, "ground_state": {"method": "r²SCAN", "program": "our DFT code", "energy_above_hull_meV_per_atom": 62, "magnetic_order": "none"}, "notes_on_the_results": {"notes": ["Within 1.5 eV of the Fermi level the density of states, per eV and atom and averaged over about 0.1 eV, is highest (0.61) at the upper end of that range. Within 1.5 eV of the Fermi level it is lowest (0.15) at +0.60 eV."]}, "run_times": {"this_property": ["Our DFT code, r²SCAN single point with density of states, 2 runs (10 atoms, 256 k-points, 1,176-point k-mesh for the density of states): 41 to 45 s each on 16 vCPUs (AMD EPYC).", "Of these, the runs added for the analysis of the shells (methods run: r²SCAN) used 12 vCPU-minutes.", "Of these, the runs added for the analysis of the Fermi level (methods run: r²SCAN) used 11 vCPU-minutes.", "A calculation may also rest on runs that weren't added for it."]}}